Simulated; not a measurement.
{"formula": "Ga17Al12", "space_group": "I-43m", "property": "electric field gradients and quadrupole couplings", "method": {"name": "r²SCAN", "program": "dft", "known_error": "In our tests on 74 crystals, 83 quadrupole couplings of various elements lay typically 10% from the measured ones, and within 25% four times in five, though small ones can be far off."}, "notes": ["The gradients are for atoms at rest. Vzz is the tensor's principal value of largest size. A coupling is the size of eQVzz/h, for the isotope's tabulated quadrupole moment Q (Stone, IAEA, INDC(NDS)-0833, 2021). A site's number counts its element's sites in the structure's order."], "caution": "Some of these results are doubtful; see the notes after them.", "values": {"sites": {"Ga1": {"Vzz_1e21_V_per_m2": 0.0}, "Ga2": {"Vzz_1e21_V_per_m2": -1.15, "asymmetry": 0.0, "isotope": "69Ga", "quadrupole_coupling_size_MHz": 4.75, "highest_NQR_line_MHz": 2.37}, "Ga3": {"Vzz_1e21_V_per_m2": 3.29, "asymmetry": 0.51, "isotope": "69Ga", "quadrupole_coupling_size_MHz": 13.6, "highest_NQR_line_MHz": 7.09}, "Al": {"Vzz_1e21_V_per_m2": -0.76, "asymmetry": 0.44, "Vzz_axis": "at 50° to its shortest bond (to Ga)", "isotope": "27Al", "quadrupole_coupling_size_MHz": 2.69, "highest_NQR_line_MHz": 0.78}}}, "structure": {"cell": {"a": 10.011}, "sites": [["Ga", "2a", 0, 0, 0], ["Ga", "8c", 0.1571, 0.1571, 0.1571], ["Ga", "24g", 0.1387, 0.1387, 0.4426], ["Al", "24g", 0.0967, 0.0967, 0.7084]], "relaxed_in": "r²SCAN", "starting_structure": "a calculated one from the Alexandria database"}, "ground_state": {"method": "r²SCAN", "program": "dft", "energy_above_hull_meV_per_atom": 109, "magnetic_order": "none"}, "notes_on_the_results": {"notes": ["At Al, a coarser mesh of k-points changes the gradient by 8%.", "By Löwdin's projections, Al's p orbital along the axis of Vzz holds 0.68 electrons, and the two across it 0.64 each on average. These counts move charge from anions to cations, so they compare only between sites with like neighbours, and to about 0.03 electron. In our tests an imbalance of under 0.2 electron followed the gradient poorly.", "At Ga2 and Ga3, a coarser mesh of k-points may change the gradient by up to a quarter, or by 0.04 × 10²¹ V/m² where it is small."]}, "run_times": {"this_property": ["r²SCAN single point with electric field gradients (29 atoms, 6×6×6 k-mesh): 19 s on 16 vCPUs (Intel Xeon).", "r²SCAN single point with electric field gradients (29 atoms, 5×5×5 k-mesh): 31 s on 4 vCPUs (Intel Xeon).", "r²SCAN single point (29 atoms, 6×6×6 k-mesh): 10 s on 16 vCPUs (AMD EPYC).", "Together these used 9.8 vCPU-minutes."]}}